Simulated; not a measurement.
{"formula": "InNbO4", "space_group": "P2/c", "property": "relaxed structure and ground state", "method": {"name": "AM05", "program": "VASP 6.6.1", "in_general": "The crystal is relaxed with density functional theory in VASP, a plane-wave PAW code, using AM05, a GGA functional, with spin. DFT starts from a learned potential's guess (PET-MAD or PET-OMat) where that lies near the starting structure, and from the starting structure too where the guess goes far. A few collinear magnetic orders are tried wherever a moment survives, and the relaxation keeps the starting symmetry unless such an order lowers it. All this is at 0 K, for perfectly ordered crystals, without zero-point energy, spin–orbit coupling, a Hubbard U or long-range dispersion forces. VASP gives the energies, forces and stresses, and our own optimiser moves the atoms and the cell, with the stress corrected for the finite cutoff."}, "structure": {"cell": {"a": 4.852, "b": 5.808, "c": 5.147, "beta": 91}, "sites": [["In", "2e", 0, 0.1799, 0.25], ["Nb", "2f", 0.5, 0.676, 0.25], ["O", "4g", 0.2402, 0.1207, 0.5994], ["O", "4g", 0.2863, 0.3971, 0.0628]], "relaxed_in": "AM05", "starting_structure": "a measured one from the Crystallography Open Database", "before_relaxation": {"space_group": "P2/c", "cell": {"a": 4.835, "b": 5.771, "c": 5.144, "beta": 91.13}, "sites": [["In", "2e", 0, 0.1825, 0.25], ["Nb", "2f", 0.5, 0.6779, 0.25], ["O", "4g", 0.24, 0.118, 0.599], ["O", "4g", 0.283, 0.398, 0.062]]}}, "values": {"volume_Å3_per_atom": 12.08, "density_g_per_cm3": 6.22, "band_gap_eV": 3.23, "least_direct_gap_eV": 3.4, "magnetic_order": "none"}, "measured": ["Measured at an unlisted temperature: a = 4.835 Å, b = 5.771 Å, c = 5.144 Å and β = 91.13° (Brixner and Chen, Materials Research Bulletin 15, 607, 1980; COD 1524100). The relaxed volume is 1.1% larger. In the measured cell, the relaxed fractional coordinates put every atom within 0.02 Å of its measured place."], "notes_on_the_results": {"notes": ["Relaxed InNbO₄: space group P2/c, 12 atoms in the primitive cell, 12.08 Å³ per atom, 6.22 g/cm³", "Neighbours: In has 6 O (2 at 2.12, 2 at 2.15 and 2 at 2.24 Å) [InO₆ octahedron, angles 78 to 107°]. Nb has 6 O (2 at 1.88, 2 at 1.98 and 2 at 2.14 Å) [NbO₆ octahedron, uneven bonds, angles 74 to 102°]. O1 has 1 Nb at 1.88 Å and 2 In at 2.15 and 2.24 Å. O2 has 2 Nb at 1.98 and 2.14 Å and 1 In at 2.12 Å. The shortest Nb–Nb distance is 3.29 Å, In–In 3.31 Å and In–Nb 3.60 Å.", "Elemental O couldn't be calculated in AM05, so there is no formation energy.", "Magnetism: no moments survive from a start with parallel spins.", "Band gap (AM05): 3.23 eV, indirect, from a point near k = (0.32, 0, −0.27) to a point near k = (0.17, 0, 0.49). The least direct gap is 3.40 eV, at the zone-boundary point k = (0, 0.5, 0). Here k is in the reciprocal axes of the conventional cell."]}, "run_times": {"this_calculation": ["VASP, AM05 single point, 2 runs (12 atoms): 77 s (36 k-points, spin-polarised, light settings) and 1.7 min (150 k-points) on 16 vCPUs (AMD EPYC).", "The learned potential PET-OMat, finite-difference Hessian to precondition DFT's relaxation (12 atoms): 7 s on 4 vCPUs (Intel Xeon).", "VASP, AM05 relaxation (12 atoms, 36 k-points, 4 steps): 2.3 min on 16 vCPUs (AMD EPYC).", "VASP, AM05 single point with band energies (12 atoms, 72 k-points, bands at 248 k-points): 6.6 min on 16 vCPUs (AMD EPYC).", "Together these used 3.2 vCPU-hours."]}}